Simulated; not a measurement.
{"formula": "Al2HfO5", "space_group": "Cmcm", "property": "dielectric response", "method": {"name": "r²SCAN perturbation theory, at 0 K", "program": "dft", "known_error": "In our tests against measurements, in r²SCAN, electronic permittivities under 5, in transition metals' compounds, were typically 10% off (4 crystals)."}, "notes": ["The indices and the reflectance, at normal incidence, hold well below the gap and above the vibrations, and the polarisability is by Clausius and Mossotti's relation. A single permittivity is a mean over directions, and the single index and the reflectance follow from the mean electronic permittivity. The principal indices are listed lowest first, and the birefringence is their spread.", "Tensors have x along a and y in the plane of a and b, and a Born tensor is that of the atom at its site's listed position, with a row for each direction of the field. An element's sites are numbered in the structure's order.", "The listed frequencies are harmonic, at Γ and transverse, with each degenerate set given once. Stability away from Γ wasn't calculated.", "The values leave out spin–orbit coupling.", "The remaining notes are on the crystal's structure and ground state.", "The gap in r²SCAN is typically 20 to 30% too narrow, by our tests."], "caution": "Some of these results are doubtful; see the notes after them.", "values": {"static_permittivity": null, "electronic_permittivity": 3.34, "ionic_permittivity": null, "refractive_index": 1.83, "principal_refractive_indices": [1.794, 1.819, 1.867], "birefringence": 0.073, "reflectance_below_the_gap": 0.086, "electronic_polarisability_Å3_per_formula_unit": 9.24, "static_permittivity_tensor": null, "electronic_permittivity_tensor": [[3.31, 0, 0], [0, 3.22, 0], [0, 0, 3.49]], "born_charges_e": [{"site": "Al", "mean": 3.05, "tensor": [[2.85, 0, 0], [0, 3.06, 0.02], [0, -0.08, 3.24]]}, {"site": "Hf", "mean": 4.55, "tensor": [[4.59, 0, 0], [0, 4.04, 0], [0, 0, 5.02]]}, {"site": "O1", "mean": -2.28, "tensor": [[-3.49, 0, 0], [0, -1.38, 0], [0, 0, -1.97]]}, {"site": "O2", "mean": -2.11, "tensor": [[-1.13, 0, 0], [0, -2.61, -0.76], [0, -0.73, -2.59]]}, {"site": "O3", "mean": -2.07, "tensor": [[-2.27, 0, 0], [0, -1.78, 0.34], [0, 0.11, -2.17]]}], "infrared_active_frequencies_cm-1": [31, 183, 206, 211, 300, 303, 346, 413, 428, 464, 519, 523, 548, 558, 685, 689, 731, 839], "permittivity_that_each_adds": null, "other_optical_frequencies_cm-1": [105, 114, 120, 159, 216, 238, 294, 301, 335, 338, 342, 348, 407, 420, 441, 485, 506, 546, 549, 579, 581, 608, 641, 704, 729, 863, 865], "highest_polar_longitudinal_frequency_cm-1": 932}, "structure": {"cell": {"a": 3.634, "b": 9.515, "c": 10.216}, "sites": [["Al", "8f", 0, 0.1368, 0.0474], ["Hf", "4c", 0, 0.8119, 0.25], ["O", "4c", 0, 0.2224, 0.25], ["O", "8f", 0, 0.0403, 0.6127], ["O", "8f", 0, 0.3102, 0.5618]], "relaxed_in": "r²SCAN", "starting_structure": "a calculated one from the Materials Project"}, "ground_state": {"method": "r²SCAN", "program": "dft", "energy_above_hull_meV_per_atom": 96, "magnetic_order": "none"}, "notes_on_the_results": {"notes": ["The static permittivity is too unsure to count as a result. A polar vibration, at 31 cm⁻¹, is too near zero to tell whether the crystal would distort, since for such a vibration a real frequency under 38 cm⁻¹ can't be told from an imaginary one. As calculated, the static permittivity would be 8.06 along a, 7.57 along b and 415 along c, with a mean of 144. The polar vibrations' mean frequency, weighted by what each adds and taken over inverse squares, is only roughly 32 cm⁻¹.", "The lowest optical vibration's kinetic energy is 71% O and 28% Al, and the highest one's 98% O.", "The structure's symmetry forbids piezoelectricity."]}, "run_times": {"this_property": ["r²SCAN DFPT Γ-point phonons, permittivity and Born charges with their ground state (16 atoms, 80 k-points, further k-points of its own for the field's response): 32 s on 16 vCPUs (AMD EPYC)."]}}